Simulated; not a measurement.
{"material": "PdTe₂ on GaN(000-1)", "family": "contacts to nitride semiconductors", "design": {"semiconductor": "GaN", "face": "(000-1)", "contact": "PdTe2"}, "name": "PdTe₂ on GaN(000-1)", "semiconductor": "GaN", "semiconductor_face": "(000-1)", "contact": "PdTe2", "contact_structure": "relaxed from COD 2004955", "contact_space_group": "P-3m1", "spin": "none, so any magnetic order is left out", "terminating_element": null, "segregated_element": null, "method": "Periodic cells of alternating semiconductor and contact, each with two interfaces and its own orientation of the contact, which takes the strain. The learned potential PET-MAD chose each cell's endings and arrangement. Our DFT code then relaxed all but the semiconductor's middle in r²SCAN (PAW, 480 eV). A barrier joins r²SCAN's Fermi level to the bulk's HSE06 band edges through the electrostatic potential in that middle, with spin–orbit coupling in the valence edge. It is the named face's, and the interface energy is the mean of that face's and the opposite one's. The interface energy is against the bulk semiconductor and the strained contact, whose strain energy is the learned potential's, at the chemical potentials given, which are in the middle of any range that is left free, and against the pure element for any added atoms. That with no reservoir has each cell at the potentials that favour it least, of those that the two crystals allow. A relaxation has settled once its forces are under 0.12 eV/Å and the next step promises under 0.03 eV, or once they are under 0.35 eV/Å and two steps have gained under 0.03 eV.", "check_against_measurements": {"summary": "This method failed its comparison with measurements on such contacts. Against published electron barriers of 13 contacts on GaN and AlN, it was 1.16 eV off (root mean square), though studies of n-type and p-type layers differ by more than that among themselves. Within one study, the difference between two contacts was 1.00 eV off, which is worse than the 0.42 eV of predicting none. AlGaN₂, BN, most compounds and interface energies are unchecked. That comparison came before the search was made to favour stoichiometric faces, and a rerun of most of its cases was still worse than predicting none. The calculated gaps of GaN and AlN are 3.15 and 5.61 eV, against a measured 3.43 (Liu et al., MRS Proceedings) and 6.02 (Physical Review B 82, 075208, 2010). So these values are this method's, and aren't known to be a real contact's.", "properties": {}}, "notes": ["with one cell, the barrier is that of the arrangement found, and another search could give a different one", "on this polar face the barrier is rough, as the potential's slope in the semiconductor's middle is followed in a straight line to the face", "every interface is clean and at 0 K; the search lets the outer 3 to 4 Å of each crystal mix, which for a reactive metal can take up most or all of the contact, as that may be only 11 Å thick", "the search is short and can miss the lowest arrangement, and the barriers have no image lowering or band bending", "the k-mesh is shifted to leave out the zone's centre, so states at a band's very edge aren't sampled; a negative barrier means that the Fermi level lies in the band, and its size is rough", "VASP supplied the band edges' small steps from the k-mesh to the true extrema, and the spin–orbit shift", "in choosing the cells, any more or less N than a stoichiometric face has was priced at whichever end of the semiconductor's range of chemical potentials favours it least", "the search could add or remove outer atoms, so the element that meets the contact needn't be the one that usually ends this face"], "electron_barrier_eV": 2.05, "hole_barrier_eV": 1.1, "hse06_band_gap_eV": 3.15, "interface_energy_J_per_m2": 1.27, "interface_energy_with_no_reservoir_J_per_m2": 1.66, "values_are": "means over the cells", "cells_without_a_result": 0, "barrier_standard_error_eV": 0.27, "barrier_standard_error_is": "from the 0.27 eV by which such a contact's cells usually scatter", "chemical_potentials_against_the_elements_eV": {"Ga": -0.65, "N": -0.65, "Pd": -0.51, "Te": -0.25}, "cells": [{"contact_face": "(0001)", "contact_strains_percent": [3.6, 3.6], "area_angstrom2": 61.6, "formula": "Ga66N63Pd10Te24", "electron_barrier_eV": 2.05, "hole_barrier_eV": 1.1, "interface_energy_J_per_m2": 1.27, "rough_electron_barrier_at_the_opposite_face_eV": 0.15, "k_mesh": [4, 4, 1], "largest_force_eV_per_angstrom": 0.095, "relaxation_settled": true, "thickest_mixed_layer_angstrom": 0.0, "contact_atoms": 34, "contact_atoms_over_3.6_angstrom_from_the_semiconductors": 24, "structure_from_the_learned_potential": {"lattice_angstrom": [[6.377, 5.523, 0.0], [-7.971, 2.761, 0.0], [0.507, -2.578, 40.368]], "species": ["Pd", "Te", "Pd", "Te", "Te", "Te", "Ga", "Ga", "Ga", "Ga", "Ga", "Ga", "N", "Ga", "N", "N", "N", "N", "N", "N", "Ga", "Ga", "Ga", "Ga", "Ga", "Ga", "Ga", "N", "N", "N", "N", "N", "N", "N", "Ga", "Ga", "Ga", "Ga", "Ga", "Ga", "Ga", "N", "N", "N", "N", "N", "N", "N", "Ga", "Ga", "Ga", "Ga", "Ga", "Ga", "Ga", "N", "N", "N", "N", "N", "N", "N", "Ga", "Ga", "Ga", "Ga", "Ga", "Ga", "Ga", "N", "N", "N", "N", "N", "N", "N", "Ga", "Ga", "Ga", "Ga", "Ga", "Ga", "Ga", "N", "N", "N", "N", "N", "N", "N", "Ga", "Ga", "Ga", "Ga", "Ga", "Ga", "Ga", "N", "N", "N", "N", "N", "N", "N", "Ga", "Ga", "Ga", "Ga", "Ga", "Ga", "Ga", "N", "N", "N", "N", "N", "N", "N", "Ga", "Ga", "Ga", "Ga", "Ga", "Ga", "Ga", "N", "N", "N", "N", "N", "N", "N", "Ga", "Ga", "Ga", "Te", "Te", "Te", "Te", "Te", "Te", "Te", "Te", "Pd", "Pd", "Pd", "Pd", "Te", "Te", "Te", "Te", "Te", "Te", "Te", "Te", "Pd", "Pd", "Pd", "Pd", "Te", "Te", "Te", "Te"], "cartesian_positions_angstrom": [[0.448, 5.117, -13.281], [3.092, 5.718, -13.285], [-3.521, 6.094, -13.264], [-1.107, 7.421, -13.271], [1.776, 2.714, -13.267], [-1.93, 3.864, -13.203], [0.008, 5.492, -10.79], [-3.201, 5.549, -10.779], [-1.564, 8.218, -10.724], [-1.599, 2.816, -10.712], [3.201, 5.534, -10.685], [1.606, 2.769, -10.663], [-1.552, 0.941, -10.142], [-4.79, 2.758, -10.319], [0.01, 3.676, -10.054], [-1.586, 6.387, -10.061], [1.584, 6.426, -10.051], [3.196, 3.699, -10.043], [-6.399, 3.68, -10.045], [-3.202, 3.71, -10.033], [-1.584, 0.924, -8.121], [-1.592, 6.424, -8.102], [0.003, 3.684, -8.089], [3.201, 3.678, -8.081], [1.586, 6.407, -8.049], [-3.171, 3.7, -8.041], [-6.406, 3.691, -8.038], [-4.787, 2.755, -7.495], [3.203, 5.524, -7.483], [6.362, 5.508, -7.48], [-1.588, 2.753, -7.478], [1.596, 2.768, -7.465], [-0.008, 5.512, -7.456], [-3.185, 5.528, -7.451], [-4.783, 2.759, -5.5], [-3.186, 5.526, -5.49], [-1.589, 2.755, -5.502], [-0.004, 5.519, -5.492], [-0.006, -0.005, -5.503], [1.595, 2.766, -5.495], [3.196, 5.523, -5.505], [-6.379, 3.679, -4.888], [3.188, 3.684, -4.879], [-3.187, 3.678, -4.886], [-1.593, 6.443, -4.875], [-1.593, 0.919, -4.88], [-0.002, 3.679, -4.877], [1.596, 6.44, -4.886], [-6.377, 3.682, -2.917], [3.188, 3.682, -2.917], [-3.188, 3.682, -2.917], [-1.594, 6.443, -2.917], [-1.594, 0.92, -2.917], [0.0, 3.682, -2.917], [1.594, 6.443, -2.917], [-4.783, 2.761, -2.277], [-3.188, 5.522, -2.277], [-1.594, 2.761, -2.277], [0.0, 5.522, -2.277], [0.0, 0.0, -2.277], [1.594, 2.761, -2.277], [3.188, 5.522, -2.277], [-4.783, 2.761, -0.32], [-3.188, 5.522, -0.32], [-1.594, 2.761, -0.32], [0.0, 5.522, -0.32], [0.0, 0.0, -0.32], [1.594, 2.761, -0.32], [3.188, 5.522, -0.32], [-6.377, 3.682, 0.32], [3.188, 3.682, 0.32], [-3.188, 3.682, 0.32], [-1.594, 6.443, 0.32], [-1.594, 0.92, 0.32], [0.0, 3.682, 0.32], [1.594, 6.443, 0.32], [-6.377, 3.682, 2.277], [3.188, 3.682, 2.277], [-3.188, 3.682, 2.277], [-1.594, 6.443, 2.277], [-1.594, 0.92, 2.277], [0.0, 3.682, 2.277], [1.594, 6.443, 2.277], [-4.783, 2.761, 2.917], [-3.188, 5.522, 2.917], [-1.594, 2.761, 2.917], [0.0, 5.522, 2.917], [0.0, 0.0, 2.917], [1.594, 2.761, 2.917], [3.188, 5.522, 2.917], [-4.782, 2.77, 4.874], [-3.187, 5.52, 4.872], [-1.598, 2.763, 4.876], [0.0, 5.524, 4.87], [0.002, 0.007, 4.877], [1.597, 2.758, 4.873], [3.193, 5.527, 4.872], [-6.374, 3.682, 5.516], [3.192, 3.684, 5.498], [-3.189, 3.684, 5.516], [-1.596, 6.443, 5.498], [-1.595, 0.924, 5.51], [0.002, 3.682, 5.495], [1.593, 6.447, 5.497], [1.596, 6.463, 7.448], [3.187, 3.687, 7.452], [-0.001, 3.668, 7.449], [-1.608, 6.457, 7.452], [-1.585, 0.93, 7.482], [-6.368, 3.672, 7.49], [-3.185, 3.681, 7.489], [-4.772, 2.752, 8.122], [-1.584, 2.773, 8.098], [3.169, 5.526, 8.076], [-1.593, 8.275, 8.088], [-0.003, 5.522, 8.059], [1.602, 2.773, 8.085], [-3.194, 5.538, 8.105], [-0.025, 5.502, 9.97], [3.24, 5.56, 10.019], [1.608, 2.704, 10.04], [-3.183, 5.487, 10.067], [-4.785, 2.846, 10.135], [-1.644, 2.727, 10.097], [0.002, 0.066, 10.086], [-3.171, 3.7, 10.68], [-1.604, 0.913, 10.619], [-6.386, 3.689, 10.649], [1.556, 6.429, 10.67], [0.021, 3.678, 10.658], [-1.576, 6.437, 10.673], [3.187, 3.719, 10.689], [0.113, 3.658, 12.549], [-1.416, 6.405, 12.568], [3.194, 3.921, 12.575], [1.373, 6.279, 12.764], [-2.238, 4.026, 13.587], [5.05, 5.455, 13.668], [1.821, 2.06, 13.752], [-0.687, 4.265, 16.26], [-4.623, 5.609, 16.408], [-3.8, 1.449, 16.43], [-7.773, 2.771, 16.423], [-1.387, 1.912, 17.641], [-5.34, 3.304, 17.716], [1.836, 4.691, 17.703], [-2.16, 6.051, 17.713], [1.009, 2.394, 18.93], [-2.897, 3.777, 18.997], [4.31, 5.133, 19.022], [0.327, 6.529, 19.004], [-7.818, 2.832, 21.459], [-3.833, 1.467, 21.453], [-4.581, 5.606, 21.451], [-0.637, 4.203, 21.45], [-1.42, 1.911, 22.753], [-5.396, 3.303, 22.751], [1.776, 4.674, 22.719], [-2.21, 6.045, 22.749], [0.983, 2.398, 24.049], [-3.0, 3.724, 24.072], [4.166, 5.138, 23.966], [0.195, 6.52, 23.954]]}, "structure_relaxed_in_r2scan": {"lattice_angstrom": [[6.377, 5.523, 0.0], [-7.971, 2.761, 0.0], [0.488, -2.575, 40.302]], "species": ["Pd", "Te", "Pd", "Te", "Te", "Te", "Ga", "Ga", "Ga", "Ga", "Ga", "Ga", "N", "Ga", "N", "N", "N", "N", "N", "N", "Ga", "Ga", "Ga", "Ga", "Ga", "Ga", "Ga", "N", "N", "N", "N", "N", "N", "N", "Ga", "Ga", "Ga", "Ga", "Ga", "Ga", "Ga", "N", "N", "N", "N", "N", "N", "N", "Ga", "Ga", "Ga", "Ga", "Ga", "Ga", "Ga", "N", "N", "N", "N", "N", "N", "N", "Ga", "Ga", "Ga", "Ga", "Ga", "Ga", "Ga", "N", "N", "N", "N", "N", "N", "N", "Ga", "Ga", "Ga", "Ga", "Ga", "Ga", "Ga", "N", "N", "N", "N", "N", "N", "N", "Ga", "Ga", "Ga", "Ga", "Ga", "Ga", "Ga", "N", "N", "N", "N", "N", "N", "N", "Ga", "Ga", "Ga", "Ga", "Ga", "Ga", "Ga", "N", "N", "N", "N", "N", "N", "N", "Ga", "Ga", "Ga", "Ga", "Ga", "Ga", "Ga", "N", "N", "N", "N", "N", "N", "N", "Ga", "Ga", "Ga", "Te", "Te", "Te", "Te", "Te", "Te", "Te", "Te", "Pd", "Pd", "Pd", "Pd", "Te", "Te", "Te", "Te", "Te", "Te", "Te", "Te", "Pd", "Pd", "Pd", "Pd", "Te", "Te", "Te", "Te"], "cartesian_positions_angstrom": [[0.417, 5.103, -13.285], [3.051, 5.698, -13.315], [-3.464, 6.102, -13.278], [-1.024, 7.497, -13.241], [1.836, 2.705, -13.298], [-1.948, 3.839, -13.198], [0.002, 5.498, -10.815], [-3.199, 5.551, -10.809], [-1.563, 8.221, -10.743], [-1.607, 2.819, -10.735], [3.199, 5.538, -10.715], [1.604, 2.771, -10.689], [-1.558, 0.943, -10.144], [-4.796, 2.76, -10.362], [0.007, 3.678, -10.06], [-1.588, 6.394, -10.056], [1.583, 6.428, -10.051], [3.193, 3.702, -10.052], [-6.399, 3.688, -10.034], [-3.209, 3.711, -10.032], [-1.585, 0.927, -8.141], [-1.594, 6.424, -8.113], [0.001, 3.685, -8.107], [3.199, 3.682, -8.1], [1.584, 6.413, -8.066], [-3.178, 3.702, -8.058], [-6.405, 3.693, -8.052], [-4.789, 2.756, -7.481], [3.202, 5.528, -7.483], [6.361, 5.512, -7.477], [-1.591, 2.756, -7.478], [1.596, 2.771, -7.462], [-0.006, 5.513, -7.455], [-3.188, 5.53, -7.449], [-4.785, 2.759, -5.501], [-3.189, 5.526, -5.494], [-1.592, 2.756, -5.508], [-0.004, 5.519, -5.497], [-0.007, -0.004, -5.508], [1.594, 2.766, -5.499], [3.195, 5.525, -5.51], [-6.38, 3.681, -4.887], [3.188, 3.686, -4.879], [-3.188, 3.679, -4.885], [-1.594, 6.444, -4.876], [-1.594, 0.92, -4.88], [-0.003, 3.679, -4.878], [1.596, 6.44, -4.885], [-6.377, 3.682, -2.917], [3.188, 3.682, -2.917], [-3.188, 3.682, -2.917], [-1.594, 6.443, -2.917], [-1.594, 0.92, -2.917], [0.0, 3.682, -2.917], [1.594, 6.443, -2.917], [-4.783, 2.761, -2.277], [-3.188, 5.522, -2.277], [-1.594, 2.761, -2.277], [0.0, 5.522, -2.277], [0.0, 0.0, -2.277], [1.594, 2.761, -2.277], [3.188, 5.522, -2.277], [-4.783, 2.761, -0.32], [-3.188, 5.522, -0.32], [-1.594, 2.761, -0.32], [0.0, 5.522, -0.32], [0.0, 0.0, -0.32], [1.594, 2.761, -0.32], [3.188, 5.522, -0.32], [-6.377, 3.682, 0.32], [3.188, 3.682, 0.32], [-3.188, 3.682, 0.32], [-1.594, 6.443, 0.32], [-1.594, 0.92, 0.32], [0.0, 3.682, 0.32], [1.594, 6.443, 0.32], [-6.377, 3.682, 2.277], [3.188, 3.682, 2.277], [-3.188, 3.682, 2.277], [-1.594, 6.443, 2.277], [-1.594, 0.92, 2.277], [0.0, 3.682, 2.277], [1.594, 6.443, 2.277], [-4.783, 2.761, 2.917], [-3.188, 5.522, 2.917], [-1.594, 2.761, 2.917], [0.0, 5.522, 2.917], [0.0, 0.0, 2.917], [1.594, 2.761, 2.917], [3.188, 5.522, 2.917], [-4.779, 2.768, 4.879], [-3.185, 5.52, 4.875], [-1.595, 2.762, 4.88], [0.003, 5.524, 4.874], [0.004, 0.005, 4.882], [1.6, 2.758, 4.877], [3.195, 5.526, 4.876], [-6.37, 3.683, 5.515], [3.194, 3.685, 5.498], [-3.186, 3.686, 5.516], [-1.592, 6.443, 5.497], [-1.592, 0.923, 5.51], [0.005, 3.682, 5.494], [1.597, 6.447, 5.497], [1.604, 6.463, 7.45], [3.195, 3.688, 7.454], [0.008, 3.669, 7.448], [-1.602, 6.457, 7.452], [-1.58, 0.929, 7.48], [-6.361, 3.672, 7.49], [-3.179, 3.682, 7.489], [-4.765, 2.753, 8.122], [-1.576, 2.772, 8.096], [3.179, 5.527, 8.082], [-1.586, 8.276, 8.087], [0.004, 5.522, 8.057], [1.611, 2.774, 8.084], [-3.186, 5.538, 8.108], [-0.011, 5.502, 9.965], [3.258, 5.56, 10.026], [1.622, 2.705, 10.04], [-3.168, 5.484, 10.073], [-4.77, 2.85, 10.136], [-1.636, 2.726, 10.093], [0.018, 0.066, 10.083], [-3.156, 3.7, 10.694], [-1.584, 0.914, 10.636], [-6.371, 3.692, 10.651], [1.57, 6.432, 10.678], [0.033, 3.677, 10.653], [-1.56, 6.438, 10.671], [3.203, 3.72, 10.7], [0.094, 3.61, 12.532], [-1.396, 6.41, 12.556], [3.209, 3.911, 12.576], [1.368, 6.295, 12.746], [-2.251, 4.03, 13.567], [5.072, 5.489, 13.627], [1.826, 2.054, 13.75], [-0.779, 4.259, 16.237], [-4.665, 5.602, 16.468], [-3.805, 1.445, 16.468], [-7.839, 2.744, 16.43], [-1.409, 1.904, 17.659], [-5.376, 3.295, 17.719], [1.806, 4.693, 17.718], [-2.205, 6.038, 17.738], [0.993, 2.399, 18.932], [-2.868, 3.776, 19.075], [4.32, 5.132, 19.089], [0.315, 6.524, 18.991], [-7.894, 2.829, 21.436], [-3.899, 1.464, 21.422], [-4.61, 5.611, 21.395], [-0.705, 4.157, 21.395], [-1.463, 1.9, 22.741], [-5.405, 3.327, 22.744], [1.766, 4.676, 22.696], [-2.229, 6.032, 22.716], [0.954, 2.417, 24.031], [-3.0, 3.714, 24.066], [4.168, 5.116, 23.943], [0.197, 6.531, 23.91]]}}], "notes_on_the_results": {"notes": ["the search could add or remove atoms at the chemical potentials given, as if from a reservoir, and the interface energy includes what that gained; had the two crystals been their only source, with pure elements left over, the same cells would give 1.66 J/m², or less if those elements reacted in turn"]}, "run_times": ["structure search with the learned potential PET-MAD (163 atoms): 798 s on 16 vCPUs (AMD EPYC).", "r²SCAN relaxation in our DFT code (163 atoms): 277 s on 16 vCPUs (AMD EPYC).", "r²SCAN single point in our DFT code (163 atoms): 1,306 s on 16 vCPUs (Intel Xeon)."]}